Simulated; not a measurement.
{"formula": "C2H6N4O4PRb", "space_group": "Fdd2", "property": "piezoelectric response", "method": {"name": "r²SCAN+rVV10, from the Berry phases and stresses of strained cells, the Born charges and the vibrations at Γ, at 0 K, with the response to a field in r²SCAN", "program": "dft", "known_error": "In our tests of r²SCAN on three crystals like wurtzite, d₃₃ was 2 to 20% from the measured one, and a soft crystal's coefficients, or those whose electrons' and atoms' parts largely cancel, can be much further off."}, "notes": ["The H nuclei's zero-point motion is left out, and can change the response greatly where a hydrogen bond is short or a group of atoms turns easily.", "The coefficients are the independent ones of one domain, in Voigt's notation, with x along a and y in the plane of a and b. e is for a held strain, and d for a free crystal. Both change sign in the inverted crystal.", "The remaining notes are on the crystal's structure and ground state.", "The gap in r²SCAN+rVV10 is typically 20 to 30% too narrow, by our tests."], "structure": {"cell": {"a": 10.609, "b": 12.538, "c": 11.061}, "sites": [["Rb", "8a", 0, 0, -0.0008], ["C", "16b", 0.0845, 0.1375, 0.7157], ["P", "8a", 0, 0, 0.3196], ["O", "16b", 0.0129, 0.3608, 0.2801], ["O", "16b", 0.0295, 0.1008, 0.253], ["N", "16b", 0.0984, 0.2978, 0.9512], ["N", "16b", 0.1247, 0.229, 0.6607], ["H", "16b", 0.0312, 0.2929, 0.8866], ["H", "16b", 0.0715, 0.2941, 0.6839], ["H", "16b", 0.1113, 0.4792, 0.2317]], "relaxed_in": "r²SCAN+rVV10", "starting_structure": "a calculated one from the Materials Project"}, "values": {"largest_longitudinal_e_C_per_m2": 0.11, "largest_longitudinal_d_pC_per_N": 3.7, "largest_shear_d_pC_per_N": 6.0, "size_of_hydrostatic_d_pC_per_N": 2.5, "largest_longitudinal_g_mV_m_per_N": 92.9, "largest_thickness_coupling_k2_percent": 0.8, "largest_shear_thickness_coupling_k2_percent": 1.1, "largest_clamped_film_e31f_C_per_m2": 0.06, "largest_harvesting_figure_GPa": 0.09, "e_C_per_m2": {"e15": -0.08, "e24": -0.06, "e31": -0.01, "e32": -0.08, "e33": -0.11}, "d_pC_per_N": {"d15": -6.0, "d24": -5.2, "d31": 2.0, "d32": -0.9, "d33": -3.6}, "elastic_constants_GPa": {"C11": 47.0, "C12": 22.0, "C13": 24.6, "C22": 65.9, "C23": 17.8, "C33": 39.7, "C44": 11.8, "C55": 13.4, "C66": 24.6}}, "ground_state": {"method": "r²SCAN+rVV10", "program": "dft", "energy_above_hull_meV_per_atom": 21, "magnetic_order": "none"}, "notes_on_the_results": {"notes": ["The longitudinal e is largest in size along (x, y, z) = (0.00, 0.51, 0.86), at −0.11 C/m². Of that, +0.10 comes from the electrons with the atoms held, and −0.21 from the atoms' shifts.", "A plate's most nearly longitudinal thickness vibration has a coupling k² of up to 0.8%, with the plate's normal along (x, y, z) = (0.00, 0.30, 0.96). Along it, the static permittivity with the cell held is 4.4, and the stiffness against stretching is 40 GPa. A shear thickness vibration's k² is up to 1.1%, with the normal along a. Its motion is along (x, y, z) = (0.00, 0.00, 1.00), with an e of 0.08 C/m² in size and a stiffness at zero field of 13.4 GPa. The static permittivity along that normal is 4.7.", "In a film that its substrate holds in the plane, the transverse coefficient e₃₁,f, which is the charge on its faces for a stretch in the plane, is up to 0.06 C/m² in size, with the film's normal along (x, y, z) = (0.50, 0.00, 0.87). With that normal, e₃₁,f is +0.06 C/m² for a stretch along (x, y, z) = (0.87, 0.00, −0.50), against −0.02 for one across that. Of the +0.06, +0.04 comes from the electrons with the atoms held, and +0.02 from the atoms' shifts. The harvesting figure e₃₁,f²/ε is up to 0.09 GPa, with the normal along (x, y, z) = (0.48, 0.00, 0.87), where the film's relative permittivity is 4.5.", "In size, the largest longitudinal d is 3.7 pC/N, along (x, y, z) = (0.00, 0.43, 0.90). The largest voltage coefficient g of a plate with electrodes on its faces, which is d over the free crystal's permittivity, both along its normal, is 92.9 mV m/N, along c. The largest shear coefficient of any cut is 6.0 pC/N in size, with the field along a, and the shear in a plane that contains the field. The hydrostatic coefficient, which is the polarisation that an equal pressure on all sides gives, is 2.5 pC/N in size. For a field along the polar axis, in whichever sense gives the larger result, the least of the three principal strain coefficients is −2.0 pC/N."]}, "run_times": {"this_property": ["r²SCAN+rVV10 finite-difference Γ-point phonons with their ground state (36 atoms, 3×3×3 k-mesh): 3.8 min on 16 vCPUs (AMD EPYC).", "r²SCAN DFPT permittivity and Born charges with their ground state (36 atoms, 3×3×3 k-mesh, further k-points of its own for the field's response): 16 s on 16 vCPUs (AMD EPYC).", "r²SCAN+rVV10 single point with Berry-phase polarisation, 7 runs (36 atoms, 4×4×4 k-mesh): 8 to 12 s each on 16 vCPUs (AMD EPYC), summing to 77 s.", "Together these used 85 vCPU-minutes."]}}